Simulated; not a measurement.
{"material": "amorphous SiO₂/largely crystalline HfO₂ with an oxide layer of 75% Sc and 25% Y", "family": "dipole layers between amorphous silica and largely crystalline hafnia", "design": {"dopant": "Y", "codopant": "Sc", "share": 75}, "added_cations_1e14_per_cm2": {"Sc": 5.44, "Y": 1.81}, "method": "Learned potentials made this structure. NEP89 quenched the two films, and PET-MAD relaxed them, and then, with every mass set to 25 u, melted the middle of the stack at 5000 K, held it at 3200 K for 4.5 ps, cooled it to 1400 K in 9 ps and then to 100 K, and relaxed it. r²SCAN at 500 eV (PAW, Γ point, dipole correction) then relaxed it for up to 12 steps, towards 0.12 eV/Å. Atoms tagged 0 stayed where the potentials put them, and those tagged 2 moved as one body. The undoped stacks' and crystalline oxides' values were calculated beforehand in the DFT code, with the same PAW files. A threshold shift is the vacuum step of a blank, which is the same stack with a layer of HfO₂, less this stack's.", "check_against_measurements": "This method missed its check: for six elements, differences between mean shifts were 0.32 V off, where 0.25 was allowed and predicting no change gives 0.44. That supports a large change's direction, and not its size. The other quantities are unchecked. Measured with Sc alone, in other stacks: −0.05 V for a whole film of its oxide, with fixed charge taken out (Adachi et al., ECS Transactions 11(4), 157, 2007). Measured with Y alone, in other stacks: −0.14 V for 0.1 nm of its oxide, and −0.22 V for 0.7 nm (Zheng et al., IEEE Transactions on Electron Devices, 2022).", "limits": "There is no silicon channel, gate metal or fixed charge, and the layer was put at the interface by hand. The potentials have no explicit long-range electrostatics. PET-MAD's energies favour large dipoles more than r²SCAN's do, so it probably exaggerates differences between layers. The slab's free faces can set its gap. The melt's height is fixed by an assumed volume for each oxide, which the added thickness mostly repeats.", "note": "This is one small glass. Its step scatters from glass to glass by 0.6 to 1.2 V, depending on the layer, so only the mean of many is a prediction. A state's shares are as the DFT code divides it among the atoms, and another division would give other shares.", "zero_of_the_shifts": "The blank only adds HfO₂ to HfO₂, which should shift nothing, yet its vacuum step lies 0.26 ± 0.05 V from that of the stack with no layer, for an unknown cause. So the zero of these shifts is unsure by about that much, and those from the blank were mostly more negative than the measured ones. This layer's mean shift is negative from the blank and positive from the stack with no layer, so the calculation doesn't show which way it moves a threshold.", "threshold_shift_of_all_cells_V": {"mean": -0.136, "standard_error": 0.066, "cells": 128, "mean_from_the_stack_with_no_layer": 0.129}, "r2SCAN": {"vacuum_step_hafnia_less_silica_eV": -0.953, "slab_gap_eV": 4.334, "highest_filled_state_shares": {"Si": 0.01, "O": 0.94, "Hf": 0.02, "Sc": 0.02, "Y": 0.01}, "lowest_empty_state_shares": {"Si": 0.0, "O": 0.4, "Hf": 0.59, "Sc": 0.0, "Y": 0.0}, "threshold_shift_V": -0.555, "largest_force_left_eV_per_angstrom": 0.18, "dopants": {"Sc": {"effective_coordination_number": 4.83, "oxygen_bond_angstrom": 2.052, "share_of_its_oxygens_on_Si": 0.54, "share_of_its_oxygens_on_Hf": 0.5}, "Y": {"effective_coordination_number": 5.48, "oxygen_bond_angstrom": 2.272, "share_of_its_oxygens_on_Si": 0.55, "share_of_its_oxygens_on_Hf": 0.36}}, "Si_O_Si_bridges": 38, "oxygens_on_one_Si": 21, "O_O_bonds": 0}, "structure_from_the_learned_potentials": {"cell_angstrom": [10.5, 10.5, 29.0], "elements": "Si O O O O O O Si O Si O O Si O Si Si O O O O O O O Si O Si Si Si O Si O O Si O Si O O O Si Si O O O O O O Si Si O O O O O O Si Si O O O O O Si Si O O O O Si O Si O Si O Hf Hf O Hf Hf Hf O O Hf Hf O O Hf Hf O Hf O O O O O O O Hf O Hf Hf O O O Hf O O O O O O Hf O O Hf O O O Hf O O O Hf O O O Hf O Hf O O O O O O O Hf Hf O Hf Hf O O O O Sc Y Sc Sc O O O O Y O O O O Sc Sc O O O Sc O", "tags": "00010101010100010110011010101001110000010110100111100011001011001011111012222121222122121121212221111221221122111111122222211221112121211221211111111111111111111111", "positions_angstrom": [[4.192, 7.309, 6.433], [10.113, 2.678, 7.109], [5.676, 0.878, 5.311], [4.817, 4.198, 12.478], [7.445, 2.252, 6.817], [7.833, 8.496, 11.484], [2.158, 2.069, 6.588], [6.711, 0.488, 12.407], [2.629, 6.923, 6.206], [1.723, 1.819, 12.841], [1.363, 6.406, 8.534], [5.961, 9.578, 12.798], [7.486, 5.762, 8.768], [6.693, 7.176, 8.654], [5.198, 10.013, 6.13], [8.38, 0.302, 9.937], [8.448, 8.192, 6.567], [8.03, 5.213, 10.163], [2.789, 0.997, 13.701], [10.499, 6.681, 6.166], [5.989, 3.708, 5.443], [3.74, 3.401, 10.269], [3.744, 8.984, 16.378], [3.377, 1.341, 7.383], [8.184, 0.566, 13.213], [1.363, 6.176, 6.906], [2.478, 0.261, 19.831], [5.959, 2.256, 6.194], [5.77, 1.717, 12.791], [1.162, 3.162, 7.269], [6.44, 9.789, 7.152], [7.767, 10.137, 16.266], [6.241, 8.278, 11.757], [9.6, 0.146, 11.001], [8.837, 1.728, 7.414], [5.156, 6.067, 6.074], [8.263, 9.516, 8.97], [6.666, 4.734, 7.814], [5.213, 7.354, 9.271], [1.375, 4.889, 12.518], [4.788, 8.552, 5.527], [4.749, 5.899, 10.059], [9.876, 8.571, 13.339], [4.737, 2.256, 7.294], [7.027, 0.56, 10.82], [1.644, 3.34, 8.825], [6.424, 5.077, 6.22], [9.314, 3.81, 16.339], [7.198, 3.976, 13.189], [2.551, 1.78, 19.308], [9.175, 2.6, 11.79], [8.926, 6.031, 8.084], [8.643, 1.626, 9.022], [3.774, 10.405, 6.8], [5.783, 3.215, 13.398], [9.191, 7.818, 12.067], [4.245, 7.67, 8.031], [7.83, 5.786, 5.719], [5.338, 8.504, 10.403], [1.404, 4.589, 6.583], [1.675, 3.413, 13.216], [9.461, 1.142, 12.276], [8.938, 6.659, 6.574], [8.978, 0.225, 6.802], [1.241, 10.106, 15.961], [2.813, 1.052, 8.881], [5.978, 6.849, 12.333], [2.531, 2.388, 9.843], [1.87, 1.794, 11.209], [4.078, 4.787, 11.105], [8.758, 6.346, 12.745], [8.029, 9.513, 7.359], [8.921, 5.06, 15.354], [9.529, 1.868, 23.262], [4.282, 9.701, 22.161], [0.783, 8.262, 23.685], [6.03, 1.866, 23.262], [1.52, 2.629, 17.83], [9.529, 7.117, 23.261], [4.129, 10.228, 20.074], [2.531, 8.584, 21.869], [7.779, 9.704, 22.164], [2.531, 7.114, 23.258], [4.311, 4.924, 20.021], [0.777, 5.821, 23.628], [0.78, 4.45, 22.159], [9.504, 5.571, 19.394], [7.775, 5.824, 23.634], [3.104, 0.288, 15.557], [3.628, 4.984, 15.461], [7.781, 3.016, 23.688], [7.702, 9.897, 19.986], [6.031, 3.336, 21.873], [5.955, 8.089, 17.054], [7.782, 8.265, 23.689], [4.28, 8.262, 23.687], [7.779, 4.454, 22.162], [2.526, 4.432, 17.838], [7.596, 8.742, 18.217], [6.282, 1.208, 19.629], [5.866, 7.876, 19.458], [2.53, 3.334, 21.867], [4.278, 3.013, 23.687], [4.458, 8.978, 18.388], [7.776, 0.575, 23.637], [9.518, 0.615, 21.677], [5.588, 3.134, 15.039], [0.934, 5.768, 13.813], [0.783, 3.012, 23.686], [2.526, 0.61, 21.676], [2.432, 5.68, 19.462], [0.439, 3.458, 16.084], [0.699, 6.897, 18.885], [4.078, 6.778, 16.398], [5.715, 2.405, 17.917], [9.416, 4.374, 17.863], [10.436, 1.576, 18.172], [0.781, 9.7, 22.16], [9.529, 8.589, 21.873], [6.026, 0.614, 21.677], [0.777, 0.572, 23.63], [4.28, 4.452, 22.16], [2.527, 5.86, 21.675], [2.459, 9.746, 18.444], [5.265, 0.392, 15.373], [6.031, 7.114, 23.261], [6.024, 5.863, 21.675], [6.079, 5.892, 19.417], [5.022, 7.259, 14.76], [8.132, 6.889, 18.668], [4.281, 0.571, 23.632], [3.452, 7.201, 18.489], [6.031, 8.587, 21.873], [8.024, 1.869, 19.481], [9.518, 5.864, 21.676], [6.662, 1.39, 16.411], [9.555, 0.474, 19.506], [9.53, 3.338, 21.873], [2.53, 1.865, 23.26], [1.034, 8.392, 17.461], [4.28, 5.82, 23.631], [1.963, 6.871, 16.326], [10.099, 8.053, 16.104], [0.789, 4.546, 20.027], [1.697, 5.036, 15.572], [9.707, 9.958, 15.09], [6.105, 8.915, 15.23], [4.474, 3.692, 16.807], [6.043, 10.424, 18.123], [2.69, 5.413, 11.706], [8.33, 2.525, 16.116], [2.983, 2.018, 16.557], [6.675, 5.988, 14.137], [9.628, 9.352, 18.273], [0.902, 10.254, 20.172], [7.708, 7.744, 14.797], [5.357, 5.413, 17.484], [9.602, 6.837, 14.648], [8.64, 4.449, 11.883], [10.176, 7.599, 10.823], [0.198, 4.823, 11.399], [7.684, 4.775, 20.063], [10.444, 6.054, 9.775], [0.271, 1.066, 13.244]]}, "structure_after_r2SCAN": {"cell_angstrom": [10.5, 10.5, 29.0], "elements": "Si O O O O O O Si O Si O O Si O Si Si O O O O O O O Si O Si Si Si O Si O O Si O Si O O O Si Si O O O O O O Si Si O O O O O O Si Si O O O O O Si Si O O O O Si O Si O Si O Hf Hf O Hf Hf Hf O O Hf Hf O O Hf Hf O Hf O O O O O O O Hf O Hf Hf O O O Hf O O O O O O Hf O O Hf O O O Hf O O O Hf O O O Hf O Hf O O O O O O O Hf Hf O Hf Hf O O O O Sc Y Sc Sc O O O O Y O O O O Sc Sc O O O Sc O", "tags": "00010101010100010110011010101001110000010110100111100011001011001011111012222121222122121121212221111221221122111111122222211221112121211221211111111111111111111111", "positions_angstrom": [[4.192, 7.309, 6.433], [10.113, 2.678, 7.109], [5.676, 0.878, 5.311], [4.686, 4.302, 12.431], [7.445, 2.252, 6.817], [7.803, 8.713, 11.462], [2.158, 2.069, 6.588], [6.675, 0.698, 12.317], [2.629, 6.923, 6.206], [1.662, 2.029, 12.849], [1.363, 6.406, 8.534], [5.882, 9.804, 12.7], [7.486, 5.762, 8.768], [6.693, 7.176, 8.654], [5.198, 10.013, 6.13], [8.352, 0.319, 9.928], [8.448, 8.192, 6.567], [8.009, 5.286, 10.182], [2.707, 1.35, 13.826], [10.499, 6.681, 6.166], [5.989, 3.708, 5.443], [3.769, 3.421, 10.196], [3.315, 9.311, 16.247], [3.377, 1.341, 7.383], [8.134, 0.709, 13.135], [1.363, 6.176, 6.906], [2.472, 1.002, 19.594], [5.959, 2.256, 6.194], [5.825, 1.961, 12.786], [1.162, 3.162, 7.269], [6.44, 9.789, 7.152], [7.547, 10.681, 15.996], [6.212, 8.439, 11.724], [9.577, 0.285, 10.995], [8.837, 1.728, 7.414], [5.156, 6.067, 6.074], [8.263, 9.516, 8.97], [6.666, 4.734, 7.814], [5.213, 7.354, 9.271], [1.328, 5.063, 12.398], [4.788, 8.552, 5.527], [4.77, 5.918, 10.034], [9.934, 8.794, 13.233], [4.737, 2.256, 7.294], [6.973, 0.683, 10.733], [1.644, 3.34, 8.825], [6.424, 5.077, 6.22], [9.212, 4.328, 16.278], [7.079, 4.329, 13.236], [2.47, 2.578, 19.257], [9.001, 2.775, 11.774], [8.926, 6.031, 8.084], [8.643, 1.626, 9.022], [3.774, 10.405, 6.8], [5.72, 3.473, 13.39], [9.186, 8.036, 12.006], [4.245, 7.67, 8.031], [7.83, 5.786, 5.719], [5.32, 8.561, 10.351], [1.404, 4.589, 6.583], [1.612, 3.641, 13.179], [9.402, 1.331, 12.224], [8.938, 6.659, 6.574], [8.978, 0.225, 6.802], [1.027, 10.51, 15.851], [2.813, 1.052, 8.881], [6.01, 7.02, 12.343], [2.544, 2.403, 9.832], [1.871, 1.913, 11.227], [4.029, 4.825, 11.023], [8.76, 6.595, 12.741], [8.029, 9.513, 7.359], [8.732, 5.539, 15.293], [9.513, 2.533, 23.081], [4.265, 10.366, 21.98], [0.766, 8.927, 23.505], [6.014, 2.531, 23.082], [1.296, 3.537, 17.972], [9.513, 7.782, 23.08], [4.034, 10.822, 19.896], [2.515, 9.249, 21.688], [7.763, 10.369, 21.984], [2.515, 7.779, 23.077], [4.28, 5.597, 19.856], [0.761, 6.486, 23.447], [0.764, 5.115, 21.979], [9.475, 6.276, 19.21], [7.759, 6.489, 23.454], [2.864, 0.889, 15.78], [3.835, 5.403, 15.294], [7.765, 3.681, 23.508], [7.665, 10.492, 19.86], [6.014, 4.001, 21.692], [5.776, 8.752, 16.864], [7.765, 8.93, 23.508], [4.264, 8.927, 23.506], [7.763, 5.119, 21.982], [2.591, 5.187, 17.674], [7.476, 9.391, 18.057], [6.309, 1.844, 19.508], [5.702, 8.493, 19.275], [2.514, 3.999, 21.687], [4.262, 3.678, 23.506], [4.39, 9.634, 18.145], [7.759, 1.24, 23.456], [9.502, 1.28, 21.497], [5.504, 3.349, 15.016], [0.97, 6.024, 13.653], [0.767, 3.677, 23.505], [2.51, 1.275, 21.495], [2.404, 6.377, 19.319], [0.334, 4.061, 15.993], [0.654, 7.517, 18.713], [4.071, 7.262, 16.223], [5.642, 2.981, 17.864], [9.422, 4.949, 17.783], [10.416, 2.222, 18.073], [0.765, 10.365, 21.98], [9.513, 9.254, 21.692], [6.009, 1.278, 21.496], [0.761, 1.236, 23.449], [4.264, 5.116, 21.979], [2.511, 6.525, 21.495], [2.599, 10.798, 18.012], [4.948, 0.76, 15.561], [6.014, 7.779, 23.081], [6.008, 6.528, 21.494], [6.073, 6.538, 19.28], [5.061, 7.748, 14.646], [8.026, 7.523, 18.519], [4.265, 1.236, 23.452], [3.202, 7.944, 18.297], [6.015, 9.252, 21.693], [8.049, 2.471, 19.343], [9.502, 6.529, 21.495], [6.491, 1.918, 16.301], [9.536, 1.036, 19.298], [9.514, 4.003, 21.692], [2.514, 2.53, 23.079], [1.318, 8.78, 17.049], [4.264, 6.485, 23.45], [1.968, 7.147, 15.977], [10.151, 8.313, 16.058], [0.804, 5.092, 19.76], [1.885, 5.238, 15.326], [9.492, 10.15, 15.066], [6.094, 9.442, 15.003], [4.363, 4.224, 16.864], [6.035, 11.034, 18.026], [2.616, 5.488, 11.508], [8.211, 3.06, 16.138], [2.71, 2.824, 16.522], [6.76, 6.394, 14.242], [9.344, 10.116, 17.916], [0.962, 10.8, 19.903], [7.782, 8.274, 14.733], [5.352, 6.024, 17.384], [9.79, 7.128, 14.55], [8.567, 4.656, 11.952], [10.11, 7.751, 10.728], [0.103, 4.952, 11.361], [7.682, 5.418, 19.904], [10.395, 6.163, 9.751], [0.197, 1.32, 13.2]]}, "run_times": ["melt and quench of 2 cells with the learned potential PET-MAD, 64 runs (164 atoms): 3,015 to 5,520 s each on 4 vCPUs (AMD EPYC, Intel Xeon).", "r²SCAN relaxation, 128 runs (164 atoms): 101 to 997 s each on 16 vCPUs (AMD EPYC, Intel Xeon).", "HSE06 single point, 4 runs (164 atoms): 421 to 898 s each on 16 vCPUs (AMD EPYC, Intel Xeon)."]}